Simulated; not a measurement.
{"formula": "LaBiCu2O2S2", "space_group": "P4mm", "property": "point defect", "of": {"defect": "Mg on Cu's site"}, "method": {"name": "r²SCAN supercell at one k-point, searched from several starting structures in PBEsol, corrected for its size, and set against HSE06's band edges", "program": "VASP 6.6.1, with our DFT code for the band edges and the permittivity, and pydefect 0.10.1 for the correction"}, "notes": ["Charges from +1 to −1 were calculated, in a supercell of 64 atoms whose images lie 11.1 Å apart. There, at one mean-value k-point, away from Γ, VASP relaxed ten defect structures with PBEsol, and then, with r²SCAN, the best at each charge that the defect held. A relaxation stops, often at its first step in the second functional, once it is predicted to gain under 4 meV more in the first or 8 meV in the second, and that gain is counted. One that runs out of steps may have up to 50 meV left. The size correction (after Kumagai and Oba) uses a static permittivity of 22 to 44 by axis.", "The band edges are HSE06's, by our DFT code, 1.4 eV apart. Aligned by the mean electrostatic potential, HSE06's valence-band top lies 0.66 eV below r²SCAN's, and its conduction-band bottom 0.01 eV above r²SCAN's, whose gap is 0.75 eV with the supercell's settings. These values leave out spin–orbit coupling, which narrows the ground state's gap by 0.22 eV. Unless it is said below, a deep level stays put while those edges move, so its depth changes by that edge's shift.", "Only the nearest neighbours are listed, so longer bonds may be left out.", "The remaining notes are on the crystal's structure and ground state.", "r²SCAN binds monovalent Cu in oxides too weakly against divalent Cu and the metal, by about 0.1 eV for each Cu atom in our test against measurement. So it makes Cu₂O unstable against CuO and Cu, though the real one is stable.", "The ground state's two gaps alone don't show whether spin–orbit coupling has inverted the bands.", "r²SCAN puts Cu's and Ag's filled d levels too high, so such a compound's gap is typically 0.6 to 1.1 eV too narrow, and can close.", "With spin–orbit coupling a gap in r²SCAN is usually too narrow, unless the bands are inverted, so it needn't be nearer the real one than the gap without."], "caution": "Some of these results are doubtful; see the notes after them.", "values": {"stable_charges": null, "transition_levels": null, "formation_energy_with_fermi_level_at_valence_band_top_eV": null, "formation_energy_with_fermi_level_in_mid_gap_eV": null}, "structure": {"cell": {"a": 3.924, "c": 8.579}, "sites": [["La", "1a", 0, 0, 0], ["Bi", "1b", 0.5, 0.5, 0.2965], ["Cu", "2c", 0.5, 0, 0.6567], ["O", "2c", 0.5, 0, 0.1614], ["S", "1a", 0, 0, 0.5071], ["S", "1b", 0.5, 0.5, 0.8286]], "relaxed_in": "r²SCAN", "starting_structure": "a calculated one from the Open Quantum Materials Database"}, "ground_state": {"method": "r²SCAN", "program": "our DFT code", "energy_above_hull_meV_per_atom": 2, "magnetic_order": "none"}, "notes_on_the_results": {"notes": ["The defect's levels aren't settled, since at a charge of 0 a run didn't finish or didn't settle.", "The study goes on without counting those runs of the defect, so none of the numbers below is settled. That leaves no calculated state at a charge of 0, though one there may be stable. It may lie far lower, so any formation energy below may be far too high, and any charge beyond those that were calculated is a guess. As the Fermi level rises through the gap, the defect's charge goes from +1 to 0. (+1/0) isn't settled: at a charge of 0, a state that holds its electron may be missing. It isn't known whether the defect can turn negative.", "At a charge of +1, it has 4 S at 2.36 to 2.45 Å and 4 Cu at 2.88 to 2.91 Å, where Cu had 4 S at 2.34 to 2.45 Å and 4 Cu at 2.77 Å.", "Formation energy, not settled: 1.70 eV with the Fermi level in mid-gap (0.99 eV at the valence-band top and 2.41 eV or less at the conduction-band bottom), under the conditions of growth that favour the defect most, with chemical potentials, counted from the elements at 0 K, of −3.62 eV for Mg and −0.02 eV for Cu, in equilibrium with elemental Bi, solid BiCuOS from OQMD, solid Bi₂S₃ from the Materials Project and solid MgO from the Materials Project. These energies put the crystal 2 meV per atom above its competing phases of other formulas, which is within the functional's error, so it is taken as level with them, which narrows the chemical potentials' range or fixes them.", "At a charge of 0 at least one starting structure didn't settle, or rearranged the whole cell, and is left out. At a charge of −1 the extra electrons spread widely from each of the search's usual starting structures that settled in PBEsol, whose conduction band lies too low. So four distorted starting structures were relaxed again at a k-point where that band lies 0.79 eV higher. The lowest structure that kept those electrons localised gave no such state back at the usual k-point, with its atoms held. A DX centre isn't ruled out.", "These further numbers aren't settled. With a calculated band mass of 0.3 free-electron masses, a hydrogen-like model would bind the electron at a charge of 0 by under 0.01 eV."], "on_the_method": {"known_error": "Twenty donors' levels were 0.15 eV from measured ones on average, but the seven deeper than 0.1 eV were 0.4 off and the worst 1.4; formation energies were 0.5 eV off for Schottky and Frenkel pairs, nearly all in halides, and a like calculation of neutral oxygen vacancies was 0.8 eV off."}}, "run_times": {"this_property": ["Our DFT code, r²SCAN single point, 2 runs (8 atoms): 11 s (64 k-points) and 16 s (294 k-points) on 4 vCPUs (Intel Xeon).", "Our DFT code, HSE06 single point (8 atoms, 128 k-points): 41 s on 16 vCPUs (Intel Xeon).", "Our DFT code, r²SCAN single point with band energies (8 atoms, 128 k-points, bands at 4 k-points): 11 s on 4 vCPUs (Intel Xeon).", "Our DFT code, r²SCAN DFPT Γ-point phonons, permittivity and Born charges with their ground state (8 atoms, 294 k-points, further k-points of its own for the field's response): 53 s on 16 vCPUs (AMD EPYC).", "pydefect, finite-size charge corrections, 10 runs: 2 to 4 s each on 4 vCPUs, summing to 23 s.", "Its runs, timed or not, include those on the perfect crystal, and any on an element, but not those behind its hull of competing phases."]}}